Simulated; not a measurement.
{"formula": "SrYCuSeS2", "space_group": "Cmcm", "property": "large polarons", "method": {"name": "r²SCAN, by Fröhlich's model and Feynman's solution of it, from the band masses, the Born charges and the vibrations at Γ", "program": "dft", "known_error": "In our tests on six simple semiconductors and halides, the electrons' coupling lay within 20% of the value that follows from measurements in five (listed by Devreese, arXiv:cond-mat/0004497) and was half of it in CuCl (whose measured phonon we took from memory), and holes, edges of d or f bands and compounds of Pb, Bi or Po weren't tested."}, "notes": ["Spin–orbit coupling is left out. Where an edge is made of the levels of Se, other than s levels, it can change that carrier's mass severalfold, and the other values change with the mass.", "Masses are in electron masses, at the polar phonons' energy from each band edge, and α is the Fröhlich coupling. The model leaves out short-range forces, which can trap a carrier whatever its α.", "Here k is in the reciprocal vectors of the cell that is given.", "The remaining notes are on the crystal's structure and ground state.", "r²SCAN puts Cu's and Ag's filled d levels too high, so such a compound's gap is typically 0.6 to 1.1 eV too narrow, and can close."], "caution": "Some of these results are doubtful; see the notes after them.", "values": {"electron_frohlich_coupling": 1.92, "electron_polaron_binding_meV": 56, "electron_polaron_mass_m_e": 1.1, "hole_frohlich_coupling": 2.05, "hole_polaron_binding_meV": 60, "hole_polaron_mass_m_e": 1.3, "mean_longitudinal_polar_phonon_meV": 29}, "structure": {"cell": {"a": 3.974, "b": 13.28, "c": 10.52}, "sites": [["Sr", "4c", 0, 0.2379, 0.25], ["Y", "4a", 0, 0, 0], ["Cu", "4c", 0, 0.5276, 0.25], ["Se", "4c", 0, 0.9156, 0.25], ["S", "8f", 0, 0.3689, 0.5734]], "relaxed_in": "r²SCAN", "starting_structure": "a calculated one from the Open Quantum Materials Database"}, "ground_state": {"method": "r²SCAN", "program": "dft", "energy_above_hull_meV_per_atom": 16, "magnetic_order": "none"}, "notes_on_the_results": {"notes": ["ε∞ is 6.04 and ε₀ is 14.4, and 1/ε∞ − 1/ε₀, as a mean over directions, is 0.0954. The longitudinal polar modes that screen most lie between 18 and 37 meV.", "Electrons, at the zone-boundary point k = (0, 1, 0): the conductivity mass is 0.72, and α uses ⟨√m⟩² = 0.80. Summed over the polar modes, α is 1.92, and with a mean phonon of 29 meV the length √(ħ/2mω) is 12.9 Å. The polaron is bound by 56.3 meV, and its mass is 1.1. With the band's anisotropy, the coupling is taken to add to the polaron's mass as α = 2.13 would in a round band. By direction and band, the masses run from about 0.39 to 1.5 or more, so one mass stands for them only roughly.", "Holes, at Γ: the conductivity mass is 0.72, and α uses ⟨√m⟩² = 0.91. Summed over the polar modes, α is 2.05, and with a mean phonon of 29 meV the length √(ħ/2mω) is 12.1 Å. The polaron is bound by 60.3 meV, and its mass is 1.3. With the band's anisotropy, the coupling is taken to add to the polaron's mass as α = 2.74 would in a round band. By direction and band, the masses run from about 0.27 to 2.7 or more, so one mass stands for them only roughly.", "With so narrow a calculated gap, ε∞ and a light band's mass can be far off, and the polarons' values with them."]}, "run_times": {"this_property": ["r²SCAN DFPT Γ-point phonons, permittivity and Born charges with their ground state (12 atoms, 81 k-points, further k-points of its own for the field's response): 90 s on 16 vCPUs (Intel Xeon).", "r²SCAN single point with band energies, 2 runs (12 atoms, 48 k-points, bands at 56 k-points): 27 s each on 4 vCPUs (Intel Xeon).", "Together these used 28 vCPU-minutes."]}}